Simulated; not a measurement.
{"formula": "Rb3AuPb4", "space_group": "Pmmn", "property": "surface energy and band edges", "of": {"face": "(1 0 0)", "termination": "Pb, with Rb3AuPb2 at 1.64 Å beneath it as cut"}, "method": {"name": "r²SCAN on a slab, with HSE06 for the band edges that are marked so", "program": "dft", "known_error": "In our tests on ten faces, ionisation energies were on average 0.4 eV off in HSE06 and 0.8 in r²SCAN, and up to 1.1 and 1.7 too low (MgO), and seven faces' affinities 0.3 and 0.4 eV off on average, and up to 0.9 and 1.2; the surface energy is untested."}, "notes": ["The band edges are the crystal's own, and leave out the face's states in the gap.", "The cut breaks 17.3 Rb–Pb (3.85 to 4.22 Å) bonds per nm², besides 2.2 Rb–Au (3.70 Å) and 2.2 Rb–Rb (4.33 Å) contacts, for the two new faces together.", "The slab is bare and stoichiometric. A learned potential (PET-OMat) chose its cut and starting positions, from which r²SCAN relaxed it, with its middle held. A reconstruction may have been missed.", "The remaining notes are on the crystal's structure and ground state.", "Without spin–orbit coupling, the gap in r²SCAN of a compound of Pb, Bi or Po can be far wider than the real one, as it is in PbTe and Bi₂Te₃."], "caution": "The crystal's structure or ground state is in some doubt; see the notes after the results.", "structure": {"origin_choice": 2, "cell": {"a": 7.182, "b": 13.408, "c": 6.896}, "sites": [["Rb", "2a", 0.25, 0.25, 0.0528], ["Rb", "4e", 0.25, 0.0001, 0.6753], ["Au", "2b", 0.25, 0.75, 0.8159], ["Pb", "4e", 0.25, 0.6292, 0.1674], ["Pb", "4f", 0.5213, 0.25, 0.5351]], "relaxed_in": "r²SCAN", "starting_structure": "a calculated one from the Materials Project", "slab": {"atoms": 48, "thickness_A": 21.5, "surface_cell": {"a": 6.9, "b": 13.41, "gamma": 90.0}}}, "values": {"surface_energy_J_per_m2": 0.25, "ionisation_energy_eV": 3.29, "electron_affinity_eV": 2.75, "ionisation_energy_hse06_eV": 3.4, "electron_affinity_hse06_eV": 2.74, "gap_at_face_eV": 0.28, "filled_surface_states_above_valence_top_eV": 0.26, "tensile_surface_stress_averaged_over_directions_N_per_m": 0.0, "outer_atoms_move_out_from_slab_middle_A": {"Pb": -0.09}}, "ground_state": {"method": "r²SCAN", "program": "dft", "energy_above_hull_meV_per_atom": 0, "magnetic_order": "none"}, "notes_on_the_results": {"notes": ["The values leave out spin–orbit coupling, which takes the crystal's gap from 0.54 to 0.58 eV, and can move both band edges.", "The remaining notes are on the crystal's structure and ground state.", "The crystal's relaxation moved far from the starting structure."]}, "run_times": {"this_property": ["The learned potential PET-OMat, first guess at the structure, which DFT may not use (16 atoms): 8 s on 4 vCPUs (Intel Xeon).", "The learned potential PET-OMat, screening and relaxations of candidate slabs, 3 runs (at most 128 atoms): from 48 s (1 face) to 7.5 min (12 faces) on 16 vCPUs (AMD EPYC), summing to 9.2 min.", "r²SCAN single point, 10 runs: from 13 s (32 atoms, 6 k-points, cell with vacuum) to 2.2 min (48 atoms, 32 k-points, cell with vacuum) on 16 vCPUs, summing to 7.4 min.", "r²SCAN single point, 5 runs (16 atoms): from 16 s (9 k-points, cell with vacuum) to 28 s (20 k-points, cell with vacuum) on 4 vCPUs (AMD EPYC), summing to 1.9 min.", "r²SCAN relaxation in a fixed cell, 6 runs (cell with vacuum): from 19 s (16 atoms, 16 k-points, 5 steps) to 1.7 min (48 atoms, 8 k-points, 6 steps) on 16 vCPUs, summing to 5.2 min.", "r²SCAN single point with band energies, 3 runs (cell with vacuum): from 31 s (32 atoms, 20 k-points, bands at 16 k-points) to 87 s (48 atoms, 10 k-points, bands at 17 k-points) on 16 vCPUs (AMD EPYC), summing to 3.0 min.", "r²SCAN single point with band energies, 2 runs (16 atoms, bands at 1 k-point): 17 s (24 k-points) and 20 s (32 k-points) on 4 vCPUs (AMD EPYC).", "HSE06 single point with band energies (16 atoms, 24 k-points, bands at 3 k-points): 27 s on 32 vCPUs (AMD EPYC).", "HSE06 single point, 3 runs (cell with vacuum): from 31 s (16 atoms, 9 k-points) to 2.6 min (32 atoms, 6 k-points) on 16 vCPUs, summing to 4.9 min.", "Together these used 8.3 vCPU-hours.", "These runs were for 4 cuts of its faces together."]}}